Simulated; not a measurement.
{"fragment": "Mo(NH3)Cl5", "formula": "MoH3NCl5", "face": "β-Mo₂N(001)", "about": "Part of a network of reactions for the thermal atomic layer deposition of Mo2N on itself. The slab was cut from the crystal at rev-vdW-DF2's lattice (a = 4.244, c = 7.987 Å), and is 10.3 Å thick, with its lowest 67% of atoms held and Mo and N outermost. In rev-vdW-DF2 it had the lowest surface energy of 12 endings with the film's own formula, of 8 low-index faces that aren't polar, each in its smallest cell. In rev-vdW-DF2's tests of this slab with Cl, CO and an adatom, a finer k-mesh than the energies' moved an energy of adsorption by up to 0.03 eV (1.3%), a wider cell (where the site was the same) by 0.01 eV (0.4%), and more held layers by 0.01 eV (0.6%), where the percentages are of those energies' mean size. In rev-vdW-DF2 3.5% of the bulk crystal's phonon modes are imaginary, down to 125i cm⁻¹, so it may distort, though this slab didn't. By that functional's static energies this ending would take up more N wherever the film is stable, so a lone fragment here binds to a face that would probably be partly covered. Vibrations are taken on a rigid slab, so by the reduced mass the stretch of a bond to one of its N, other than H's, can be a quarter or more too low. The film is taken to be this form of the crystal, though it may grow in another, or be amorphous.", "method": "Plane-wave PAW DFT. rev-vdW-DF2 made the structures and vibrations, from starts that learned potentials proposed, and r²SCAN+rVV10, optB88-vdW and RPBE are single points on those structures. optB88-vdW is close kin to rev-vdW-DF2, so their agreement shows little, and RPBE has no dispersion, so it binds large fragments too weakly. A star marks what is adsorbed. Each fragment is alone in its cell on a clean face, where a film that grows is crowded and rough. Energies are electronic, with no zero-point energy unless they say so. The slab is Mo72N36, with its lowest 72 atoms held, in a cell of 1.08 nm² by 30 Å, with a dipole correction. Its k-mesh is 2×2 shifted for structures and 3×3 shifted for energies, which are extrapolated from a Gaussian smearing of 0.2 eV. Each energy had a search for lower electronic states. rev-vdW-DF2's also tested for a magnet, and the other methods have spin only where it found one. Free molecules and solids were relaxed in rev-vdW-DF2 too, in cells and meshes of their own, and each method has one cutoff for them and the slab. Atoms count as bonded within 1.22 times the sum of their covalent radii plus 0.1 Å, and hollows of different stacking aren't told apart. Wavenumbers are with the slab held still, so by the reduced mass the stretch of a bond to one of its atoms is too low, by up to about half where that atom is much the lighter.", "search": "The learned potential PET-MAD relaxed 112 starts, which were made by docking it at random sites. It then tried 96 changes to the lowest. Another learned potential relaxed 144 more starts. DFT relaxed 5 of the proposed structures.", "known_errors": ["Against 9 binding energies of H, O and small molecules on Ru, Rh and Ir, derived from measurements, the mean absolute error was 0.33 eV (29% of the mean size) in rev-vdW-DF2, 0.49 (43%) in r²SCAN+rVV10, 0.33 (29%) in optB88-vdW and 0.29 (25%) in RPBE. In rev-vdW-DF2, all of them were too strong. RPBE's error is mostly that of NH₃ and two alkanes, which it binds too weakly or not at all. In rev-vdW-DF2, 7 differences between them of over 0.2 eV (0.61 on average) were 25% off, and 100% had the right sign. So rev-vdW-DF2 missed our pass mark (0.2 eV and 25%, with differences under 50% off and 85% right in sign). Trends between faces are barely tested. No measured case had a halogen, a precursor or a large ligand, or was on Mo or a compound.", "In all 26 whole reactions that were checked against tabulated enthalpies (of metal halides, carbonyls and RuO₄), all four methods put the way from the gaseous precursor to the film too far uphill, by a mean 1.6 to 1.9 eV a molecule (47% to 57% of the mean size). Their spread doesn't show this error, and how it's shared among the steps is unknown.", "A random 75 early fragments were searched again, about three times as hard and from another seed. In rev-vdW-DF2 that found a state over 0.1 eV lower (3% of a mean formation energy) in 6 of them, by at most 0.8 eV. The larger ones among them had had about 50 to 65 starts on PET-MAD, where later ones have 112."], "first_starts_that_became_something_else_on_PET-MAD": {"Mo(NH3)Cl3* + 2 Cl*": 47, "Mo(NH3)Cl4* + Cl*": 30, "Mo(NH3)Cl2* + 3 Cl*": 10, "MoCl3* + NH3* + 2 Cl*": 2, "others": 2}, "formation_energy_eV": {"reaction": "Mo(solid) + 5 HCl(g) + NH3(g) → Mo(NH3)Cl5* + 2.5 H2(g)", "rev-vdW-DF2": -6.69, "r²SCAN+rVV10": -7.85, "optB88-vdW": -7.26, "RPBE": -4.22, "range": "3.63 eV, 56% of their mean size (1.16 eV without RPBE)", "signs": "agree"}, "in_rev-vdW-DF2": {"bonded": "Mo to 1 Mo; Cl to 1 Mo (×4)", "bonds_to_the_slab_Å": {"Mo1–Mo(s)": [2.92], "Cl2–Mo(s)": [2.44], "Cl3–Mo(s)": [2.48], "Cl5–Mo(s)": [2.45], "Cl6–Mo(s)": [2.46]}, "own_bonds_Å": {"Mo1–Cl2": 2.55, "Mo1–Cl3": 2.54, "Mo1–Cl4": 2.42, "Mo1–Cl5": 2.54, "Mo1–Cl6": 2.54, "Mo1–N7": 2.27}, "bader_charge_e": -1.29, "bader_charges_e": {"Mo1": 1.4, "Cl2": -0.56, "Cl3": -0.6, "Cl4": -0.55, "Cl5": -0.56, "Cl6": -0.59, "N7": -1.01}, "work_function_eV": {"clean": 4.15, "with_it": 4.42}, "d_band_centre_of_the_bonded_atoms_when_clean_eV": -0.33, "moment_of_the_cell_μB": 1.64, "largest_move_of_a_slab_atom_Å": 0.22, "wavenumbers_cm-1": "46 55 64 68 85 90 128 136 147 157 183 185 187 199 212 231 264 271 279 282 299 351 656 695 1198 1561 1586 3333 3454 3455", "poses_and_their_eV_above_it_on_the_structures_mesh": [["Mo to 1 Mo; Cl to 1 Mo (×4)", 0.0], ["Mo to 2 Mo; Cl to 2 Mo (×3)", 0.2], ["Cl to 2 Mo; Cl to 1 Mo (×2)", 0.5]], "structure_Å": "Mo1 0.00 0.00 2.57; Cl2 -0.11 -2.52 2.17; Cl3 -2.50 -0.20 2.20; Cl4 0.91 -0.94 4.61; Cl5 2.51 0.11 2.18; Cl6 0.19 2.51 2.19; N7 -1.04 1.07 4.28; H8 -1.49 0.36 4.87; H9 -1.73 1.76 3.98; H10 -0.33 1.53 4.86; Mo(s) 0.01 -0.02 -0.35; Mo(s) -0.05 -3.01 -0.22; Mo(s) -2.99 -0.07 -0.22; Mo(s) 3.00 0.05 -0.22; Mo(s) 0.06 2.99 -0.22"}, "doubts": ["Some of these results are doubtful; see the notes after them."], "notes_on_the_results": {"doubts": ["It has a moment in r²SCAN+rVV10 that differs from rev-vdW-DF2's by over 2 μB, so that energy may include the slab's own magnetism.", "In DFT 2 of its 5 starts didn't stay whole, and the lowest of those became Mo(NH3)Cl4* + Cl*, so this minimum may be a high and short-lived one, whose energy is no guide to how strongly the face binds it."]}, "run_times": ["a search for a fragment's poses with the learned potential PET-MAD (118 atoms): 2,143 s on 16 vCPUs (Intel Xeon).", "relaxations with a learned potential, and not DFT (118 atoms): 26 s on one shared H100.", "rev-vdW-DF2 relaxation of a slab, 6 runs (108 to 118 atoms): 56 to 1,374 s each on 16 vCPUs (AMD EPYC, Intel Xeon).", "rev-vdW-DF2 single point on a slab, with a search for lower electronic states, 2 runs (108 atoms): 44 to 733 s each on 16 vCPUs (AMD EPYC, Intel Xeon).", "r²SCAN+rVV10 single point on a slab, with a search for lower electronic states (108 atoms): 206 s on 16 vCPUs (AMD EPYC).", "optB88-vdW single point on a slab, with a search for lower electronic states (108 atoms): 107 s on 16 vCPUs (Intel Xeon).", "RPBE single point on a slab, with a search for lower electronic states (108 atoms): 61 s on 16 vCPUs (AMD EPYC).", "rev-vdW-DF2 single point on a slab, with a search for lower electronic states (118 atoms): 248 s on 32 vCPUs (AMD EPYC).", "rev-vdW-DF2 force constants of an adsorbate by finite differences in the DFT code, 2 runs (118 atoms): 1,434 to 1,511 s each on 16 vCPUs (AMD EPYC, Intel Xeon).", "r²SCAN+rVV10 single point on a slab, with a search for lower electronic states (118 atoms): 685 s on 32 vCPUs (AMD EPYC).", "optB88-vdW single point on a slab, with a search for lower electronic states (118 atoms): 406 s on 32 vCPUs (Intel Xeon).", "RPBE single point on a slab, with a search for lower electronic states (118 atoms): 656 s on 32 vCPUs (Intel Xeon)."]}